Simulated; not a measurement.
{"formula": "MnCoRh4Ga2", "space_group": "P4/mmm", "property": "magnetocrystalline anisotropy and orbital moments", "method": {"name": "r²SCAN with spin–orbit coupling, in the projected form, by second variation, summed by tetrahedra", "program": "dft", "known_error": "On 20 ferromagnetic metals in our tests, given their measured structures and orders, it had the measured easy direction for 16 and the anisotropy constant within a factor of two for 10, but another order can reverse its sign. r²SCAN has no unique form for spins that can tilt. On 60 random magnets with small cells, in the DFT code but with smearing, older PAW data and coarser k-meshes, the spin–orbit part in its multicollinear form, which we trust less, differed from the projected form's by a median of 21%, and had the other sign for 6. In the projected form, second variation came within 10% of self-consistent runs for 56 of the 58 of those that had both."}, "notes": ["The anisotropy field is 2K/M, the magnetic hardness is √(K/μ₀M²), and the bound on the energy product is for a coercivity as large as that field.", "The anisotropy is for 0 K, and includes the dipolar energy. We haven't tested the orbital moments against measurements.", "An element's sites are numbered as they come in the structure.", "The remaining notes are on the crystal's structure and ground state.", "r²SCAN puts the magnetic metals Cr, Fe and Co too low in energy beside many of their compounds, so one that has been made can seem unstable, most of all where that element is among its competing phases.", "r²SCAN can give a metal moments that are too large, or that the real one lacks, and can choose the wrong order."], "caution": "Some of these results are doubtful; see the notes after them.", "structure": {"cell": {"a": 4.241, "c": 5.969}, "sites": [["Mn", "1a", 0, 0, 0], ["Co", "1d", 0.5, 0.5, 0.5], ["Rh", "4i", 0, 0.5, 0.255], ["Ga", "1b", 0, 0, 0.5], ["Ga", "1c", 0.5, 0.5, 0]], "relaxed_in": "r²SCAN", "starting_structure": "a calculated one from the Open Quantum Materials Database"}, "values": {"anisotropy_constant_MJ_per_m3": 0.15, "anisotropy_energy_meV_per_magnetic_atom": 0.05, "easy_axis": "c", "direction_is_clear_of_the_k_point_error": true, "anisotropy_field_T": 0.44, "magnetic_hardness_parameter": 0.51, "bound_on_the_energy_product_kJ_per_m3": 146, "spin_magnetisation_T": 0.86, "orbital_moments_μB": {"spins along c": {"Mn": 0.019, "Co": 0.094, "Rh": 0.021, "Ga1": 0.0}, "spins along a": {"Mn": 0.021, "Co": 0.094, "Rh": 0.017, "Ga1": 0.003}}}, "ground_state": {"method": "r²SCAN", "program": "dft", "energy_above_hull_meV_per_atom": 10, "magnetic_order": "ferromagnetic"}, "notes_on_the_results": {"notes": ["Spin–orbit coupling is added to the collinear state by second variation. In r²SCAN the spin moments within atomic spheres are Mn 3.86, Co 2.29, Rh 0.49, Ga2 −0.05 μB. The magnetic atoms are taken to be those of Mn and Co.", "The easy axis is c. Spins at right angles to it, along a, cost 0.050 meV per magnetic atom more, so K = 0.150 MJ/m³, to within about 0.034 from the k-points and how they are summed.", "In meV per magnetic atom, the energy along a less that along c is made of +0.061 from spin–orbit coupling in second variation with smearing, −0.009 from removing the smearing and −0.002 from the dipolar fields between the atoms (without a sample's shape). Half the change in each element's spin–orbit energy is Mn −0.021, Co −0.313, Rh +0.371, Ga −0.003. That splits what two elements cause together equally between them, and would add up to the first part if second order were exact.", "Orbital moments are means over a site's atoms, projected on orthogonalised (Löwdin) atomic orbitals, in second variation, and positive where parallel to the atom's spin.", "The elements' parts nearly cancel, so second variation may be far off a self-consistent result.", "The dipolar part is summed over the spin density of the run without spin–orbit coupling. It leaves out each atom's field on itself, taking an atom to be all the points that lie nearest to it.", "In its projected form, r²SCAN sees the spin density only along the direction that is being tested, so a tilt of the spins away from that direction has no exchange field.", "By the DFT code's own check, the state without spin–orbit coupling may be unstable. No lower one was sought, and it could have another anisotropy.", "The finest k-mesh has 4,536 points. The directions' energies are summed on it by tetrahedra, which have no smearing but converge more slowly with the k-mesh. The density, the spin and orbital moments and the elements' shares have a Gaussian smearing of 0.1 eV. The PAW data and the cutoff, of 561 eV, are the defaults of the DFT code."]}, "run_times": {"this_property": ["r²SCAN single point (8 atoms, 567 k-points, spin-polarised): 53 s on 4 vCPUs (Intel Xeon).", "NumPy and SciPy, dipolar sum over the spin density: 6 s on 4 vCPUs (Intel Xeon).", "r²SCAN single point with force-theorem magnetic anisotropy, continued from the converged state (8 atoms, 567 k-points, 4,536-point k-mesh for the non-self-consistent bands, spin-polarised): 7.5 min on 4 vCPUs (Intel Xeon).", "Together these used 34 vCPU-minutes."]}}